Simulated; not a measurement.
{"formula": "AcIrF7", "space_group": "P2_1", "property": "electric field gradients and quadrupole couplings", "method": {"name": "r²SCAN", "program": "dft", "known_error": "These runs use the DFT code's usual PAW data, as the ground state did."}, "notes": ["The gradients are for atoms at rest. Vzz is the tensor's principal value of largest size. A coupling is the size of eQVzz/h, for the isotope's tabulated quadrupole moment Q (Stone, IAEA, INDC(NDS)-0833, 2021). A site's number counts its element's sites in the structure's order.", "Spin–orbit coupling is left out, which can move the gradients at and beside Ir. In our tests it moved some heavy elements' by next to nothing, and Bi's in Bi₂Se₃ by over half.", "We haven't compared a gradient at Ac with measurement, so the known error doesn't cover it.", "The gradients are those of the magnetic state, whose order, uneven filling of the orbitals or slight distortion can give a site a gradient or an asymmetry that the structure's symmetry forbids. Where it makes a site's atoms differ, the largest is given. An NQR line leaves out the hyperfine field of that order, which would split it.", "The gradient at Ir depends on how its open d shell is filled, which spin–orbit coupling, left out here, can change. In our tests on four salts of Fe with nearly degenerate d orbitals, the splittings were mostly 1.6 to 3 times too large.", "The remaining notes are on the crystal's structure and ground state.", "The magnetic orders were compared without spin–orbit coupling, which is strong on Ir, and can change which is lowest.", "r²SCAN can choose the wrong magnetic order, or give one to a crystal that really has none."], "caution": "The crystal's structure or ground state is in some doubt; see the notes after the results.", "structure": {"cell": {"a": 6.526, "b": 5.502, "c": 8.596, "beta": 100.7}, "sites": [["Ac", "2a", 0.1704, 0, 0.1872], ["Ir", "2a", 0.3009, 0.0092, 0.7188], ["F", "2a", 0.0428, 0.8188, 0.715], ["F", "2a", 0.0809, 0.6266, 0.0405], ["F", "2a", 0.1319, 0.2972, 0.7082], ["F", "2a", 0.2515, 0.9917, 0.4925], ["F", "2a", 0.3546, 0.0338, 0.9469], ["F", "2a", 0.4444, 0.6992, 0.2841], ["F", "2a", 0.5242, 0.225, 0.2649]], "relaxed_in": "r²SCAN", "starting_structure": "a guess, made by putting other elements into another crystal's structure, and relaxing or resizing it with learned potentials"}, "values": {"sites": {"Ac": {"Vzz_1e21_V_per_m2": 29.6, "asymmetry": 0.35}, "Ir": {"Vzz_1e21_V_per_m2": -44.2, "asymmetry": 0.01, "Vzz_axis": "towards a neighbouring F", "isotope": "191Ir", "quadrupole_coupling_size_MHz": 872, "highest_NQR_line_MHz": 436}, "F1": {"Vzz_1e21_V_per_m2": 18.2, "asymmetry": 0.06}, "F2": {"Vzz_1e21_V_per_m2": 2.72, "asymmetry": 0.69}, "F3": {"Vzz_1e21_V_per_m2": 16.8, "asymmetry": 0.38}, "F4": {"Vzz_1e21_V_per_m2": 17.4, "asymmetry": 0.39}, "F5": {"Vzz_1e21_V_per_m2": 16.6, "asymmetry": 0.34}, "F6": {"Vzz_1e21_V_per_m2": 18.3, "asymmetry": 0.07}, "F7": {"Vzz_1e21_V_per_m2": 16.9, "asymmetry": 0.36}}}, "ground_state": {"method": "r²SCAN", "program": "dft", "energy_above_hull_meV_per_atom": 0, "magnetic_order": "ferromagnetic", "kind_of_order_is_decided_in_this_method": false}, "notes_on_the_results": {"notes": ["Among the atoms of Ir, Vzz lies along 2 different directions.", "By Löwdin's projections in the DFT code, Ir's d orbitals hold 6.69 electrons, and dxy + dx²−y² − (dxz + dyz)/2 − dz² is −0.67, with z along the axis of Vzz. These counts move charge from anions to cations, so they compare only between sites with like neighbours, and to about 0.03 electron. A positive imbalance makes Vzz more positive, but uneven p orbitals, which aren't counted, often outweigh it.", "The gradient at Ir is less sure than the known error says.", "The remaining notes are on the crystal's structure and ground state.", "The magnetic order is undecided, since the lowest states are too close to rank with confidence.", "Without a U, the gap in r²SCAN of a compound with moments on an open d shell can be several times too narrow.", "We don't give the band gap with spin–orbit coupling, which is in doubt."]}, "run_times": {"this_property": ["r²SCAN single point with electric field gradients (18 atoms, 140 k-points, spin-polarised): 4.5 min on 4 vCPUs (Intel Xeon).", "r²SCAN single point (18 atoms, 140 k-points, spin-polarised): 76 s on 16 vCPUs (Intel Xeon).", "Together these used 38 vCPU-minutes."]}}